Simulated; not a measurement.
{"formula": "In2USnBr8", "space_group": "P-1", "property": "orbital make-up of the electronic states", "method": {"name": "r²SCAN+U (U = 1 eV on uranium), with Löwdin's projections of the states", "program": "dft", "known_error": "We haven't tested it with a U on an f shell, and without a U another choice of orbitals often changes a share by 10 to 60% of itself, and typically moves a centre by 0.1 eV, or by 0.3 for an early metal's d and 0.7 for a metal's p."}, "notes": ["The DFT code projects the states on free atoms' orbitals, made orthogonal by Löwdin's method, and our own script averages over energy, so counts and shares are approximate.", "A shell's centre is the mean energy of the middle 80% of its filled states, over all its element's atoms, and its marks are the means around their 10% and 90% points. Its count includes its share of the bonds, so a formally empty shell has one too.", "Energies are from the valence-band top, and states are counted down to −12 eV, or −17 for In 5s, In 5p, U 6d, Sn 5s, Sn 5p and Br 4p. A shell may have gaps between its marks, so its centre is a mean and needn't be a level. Weight in a distant band can pull a mark far out, and the centre too.", "The U lowers the filled states of the shell that it acts on and raises the empty ones, so these figures depend on its size.", "In reality the 5f states of U are much changed by spin–orbit coupling and by correlation, which are left out, so their figures are only a rough guide.", "The shares of the highest filled and the lowest empty state are means over any states that are degenerate with them. Those within 0.3 eV can differ, since a flatter band nearby can outweigh that state.", "The rest of the states lies in shells that aren't named, such as most elements' outer s, or in no orbital, as between the atoms. Most metals' empty p shells aren't projected on, so their neighbours' counts and shares take in part of that weight.", "The d shell of U is wide enough to take in part of the neighbours' states, so its weight in the filled states can be too high.", "These states are calculated without spin–orbit coupling, which would split Br 4p, In 5p and Sn 5p.", "The remaining notes are on the crystal's structure and ground state.", "The ground state's moments on uranium are the spins alone, without the orbital moments that spin–orbit coupling brings. The real moments on uranium, and their order, may be quite different, or they may vanish.", "In our tests on UO₂, CeO₂ and CeF₃, the gap in r²SCAN+U was about 1 to 3 eV too narrow (against the measured gaps in Chen and Kaltsoyannis, J. Phys. Chem. C 126, 11426, 2022; Lukens et al., Chemical Science, 2023; and Itoh et al., Journal of Luminescence, 2009).", "r²SCAN+U can choose the wrong magnetic order, or give one to a crystal that really has none."], "caution": "The crystal's structure or ground state is in some doubt; see the notes after the results.", "values": {"filled_shells": {"In 5s": {"electrons_per_atom": 1.9, "centre_eV": -2.28, "lower_mark_eV": -4.3, "upper_mark_eV": -0.2}, "In 5p": {"electrons_per_atom": 0.8, "centre_eV": null, "lower_mark_eV": null, "upper_mark_eV": -0.9}, "U 6d": {"electrons_per_atom": 2.2, "centre_eV": null, "lower_mark_eV": null, "upper_mark_eV": -2.1}, "U 5f": {"electrons_per_atom": 2.8, "centre_eV": -1.3, "lower_mark_eV": -2.5, "upper_mark_eV": -0.7}, "Sn 5s": {"electrons_per_atom": 2.0, "centre_eV": -5.23, "lower_mark_eV": -7.1, "upper_mark_eV": -0.5}, "Sn 5p": {"electrons_per_atom": 1.4, "centre_eV": null, "lower_mark_eV": null, "upper_mark_eV": -2.1}, "Br 4p": {"electrons_per_atom": 5.3, "centre_eV": -2.48, "lower_mark_eV": -3.8, "upper_mark_eV": -1.2}}, "shares_within_0.3_eV_of_the_valence_band_top_percent": {"Br 4p": 48, "In 5s": 35, "Sn 5s": 6, "In 5p": 4, "U 5f": 3, "U 6d": 2, "Sn 5p": 1, "the rest": 1}, "shares_within_0.3_eV_of_the_conduction_band_bottom_percent": {"U 5f": 84, "Br 4p": 14, "In 5s": 1, "the rest": 1}, "shares_of_the_highest_filled_state_percent": {"Br 4p": 48, "In 5s": 34, "Sn 5s": 9, "In 5p": 4, "U 6d": 2, "U 5f": 1, "the rest": 1}, "shares_of_the_lowest_empty_state_percent": {"U 5f": 82, "Br 4p": 15, "the rest": 2}, "other_spins_edge_below_the_valence_band_top_eV": 0.01, "other_spins_edge_above_the_conduction_band_bottom_eV": 0.98, "top_and_bottom_have_opposite_spins": true}, "structure": {"cell": {"a": 7.238, "b": 8.035, "c": 8.794, "alpha": 75.48, "beta": 73.11, "gamma": 74.02}, "sites": [["In", "2i", 0.4347, 0.3755, 0.7688], ["U", "1a", 0, 0, 0], ["Sn", "1b", 0, 0, 0.5], ["Br", "2i", 0.1785, 0.6498, 0.0525], ["Br", "2i", 0.2198, 0.6335, 0.5255], ["Br", "2i", 0.2495, 0.071, 0.1594], ["Br", "2i", 0.2562, 0.0623, 0.6872]], "relaxed_in": "r²SCAN+U (U = 1 eV on uranium)", "starting_structure": "a calculated one from the Alexandria database"}, "ground_state": {"method": "r²SCAN+U", "program": "dft", "energy_above_hull_meV_per_atom": 65, "magnetic_order": "ferromagnetic", "kind_of_order_is_decided_in_this_method": false}, "notes_on_the_results": {"notes": ["Part of In 5p lies far down, among the s bands, which pull its lower mark down to −14.5 eV, and can pull its centre too, which comes out at −4.18 eV, so neither is given as a value.", "Part of U 6d lies far down, among the s bands, which pull its lower mark down to −14.8 eV, and can pull its centre too, which comes out at −4.83 eV, so neither is given as a value.", "Part of Sn 5p lies far down, among the s bands, which pull its lower mark down to −13.6 eV, and can pull its centre too, which comes out at −4.28 eV, so neither is given as a value.", "The remaining notes are on the crystal's structure and ground state.", "The crystal's relaxation moved far from the starting structure.", "The crystal's relaxation began in space group P2/m with 12 atoms in the primitive cell, and didn't keep that symmetry.", "The magnetic order is undecided, since the lowest states are too close to rank with confidence.", "The electrons with a U may settle in several states, and this is the lowest that a search found in this cell. An order of f orbitals can distort a crystal far more here than it really does."]}, "run_times": {"this_property": ["r²SCAN+U single point with density of states (12 atoms, 48 k-points, 448-point k-mesh for the density of states, spin-polarised): 3.0 min on 16 vCPUs (Intel Xeon)."]}}